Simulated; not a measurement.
{"formula": "Al(OH)3", "space_group": "P2_1/c", "property": "electric field gradients and quadrupole couplings", "method": {"name": "r²SCAN+rVV10", "program": "dft", "known_error": "In our tests on 74 crystals, 83 quadrupole couplings of various elements lay typically 10% from the measured ones, and within 25% four times in five, though small ones can be far off."}, "notes": ["The gradients are for atoms at rest. Vzz is the tensor's principal value of largest size. A coupling is the size of eQVzz/h, for the isotope's tabulated quadrupole moment Q (Stone, IAEA, INDC(NDS)-0833, 2021). A site's number counts its element's sites in the structure's order.", "Our tests had no ²H. Where water or a CH₃, NH₃ or NH₄ group turns, a measured coupling is an average, and can be far smaller.", "The remaining notes are on the crystal's structure and ground state.", "A real form can lie above another if it is made at high pressure or temperature. DFT can also misrank two forms, as r²SCAN puts rutile above anatase, and hcp Co above bcc.", "The gap in r²SCAN+rVV10 is typically 20 to 30% too narrow, by our tests."], "caution": "Some of these results are doubtful; see the notes after them.", "values": {"sites": {"Al1": {"Vzz_1e21_V_per_m2": 0.49, "asymmetry": 0.86, "Vzz_axis": "at 87° to its shortest bond (to O)", "isotope": "27Al", "quadrupole_coupling_size_MHz": 1.72, "highest_NQR_line_MHz": 0.466}, "Al2": {"Vzz_1e21_V_per_m2": -1.23, "asymmetry": 0.36, "Vzz_axis": "towards a neighbouring O", "isotope": "27Al", "quadrupole_coupling_size_MHz": 4.36, "highest_NQR_line_MHz": 1.27}, "O1": {"Vzz_1e21_V_per_m2": 10.9, "asymmetry": 0.51, "isotope": "17O", "quadrupole_coupling_size_MHz": 6.76, "highest_NQR_line_MHz": 1.94}, "O2": {"Vzz_1e21_V_per_m2": 10.7, "asymmetry": 0.5, "isotope": "17O", "quadrupole_coupling_size_MHz": 6.6, "highest_NQR_line_MHz": 1.89}, "O3": {"Vzz_1e21_V_per_m2": 12.3, "asymmetry": 0.22, "isotope": "17O", "quadrupole_coupling_size_MHz": 7.64, "highest_NQR_line_MHz": 2.27}, "O4": {"Vzz_1e21_V_per_m2": 11.1, "asymmetry": 0.32, "isotope": "17O", "quadrupole_coupling_size_MHz": 6.86, "highest_NQR_line_MHz": 2.02}, "O5": {"Vzz_1e21_V_per_m2": 11.6, "asymmetry": 0.27, "isotope": "17O", "quadrupole_coupling_size_MHz": 7.17, "highest_NQR_line_MHz": 2.12}, "O6": {"Vzz_1e21_V_per_m2": 9.99, "asymmetry": 0.3, "isotope": "17O", "quadrupole_coupling_size_MHz": 6.18, "highest_NQR_line_MHz": 1.82}, "H1": {"Vzz_1e21_V_per_m2": 3.47, "asymmetry": 0.05, "isotope": "2H", "quadrupole_coupling_size_MHz": 0.24, "highest_NQR_line_MHz": 0.183}, "H2": {"Vzz_1e21_V_per_m2": 3.95, "asymmetry": 0.0, "isotope": "2H", "quadrupole_coupling_size_MHz": 0.273, "highest_NQR_line_MHz": 0.205}, "H3": {"Vzz_1e21_V_per_m2": 3.6, "asymmetry": 0.04, "isotope": "2H", "quadrupole_coupling_size_MHz": 0.249, "highest_NQR_line_MHz": 0.189}, "H4": {"Vzz_1e21_V_per_m2": 4.24, "asymmetry": 0.02, "isotope": "2H", "quadrupole_coupling_size_MHz": 0.293, "highest_NQR_line_MHz": 0.221}, "H5": {"Vzz_1e21_V_per_m2": 3.87, "asymmetry": 0.04, "isotope": "2H", "quadrupole_coupling_size_MHz": 0.267, "highest_NQR_line_MHz": 0.203}, "H6": {"Vzz_1e21_V_per_m2": 3.43, "asymmetry": 0.02, "isotope": "2H", "quadrupole_coupling_size_MHz": 0.237, "highest_NQR_line_MHz": 0.179}}}, "structure": {"cell": {"a": 8.594, "b": 5.033, "c": 12.424, "beta": 129.73}, "sites": [["Al", "4e", 0.163, 0.0254, 0.4978], ["Al", "4e", 0.33, 0.5327, 0.4979], ["O", "4e", 0.0929, 0.7177, 0.393], ["O", "4e", 0.1061, 0.6361, 0.1061], ["O", "4e", 0.21, 0.2188, 0.3873], ["O", "4e", 0.2734, 0.152, 0.1047], ["O", "4e", 0.4117, 0.6329, 0.3916], ["O", "4e", 0.4275, 0.6439, 0.1038], ["H", "4e", -0.0036, 0.7209, 0.2908], ["H", "4e", 0.1759, 0.0531, 0.1043], ["H", "4e", 0.2038, 0.611, 0.2072], ["H", "4e", 0.2993, 0.1403, 0.3742], ["H", "4e", 0.4365, 0.6817, 0.8853], ["H", "4e", 0.4857, 0.1593, 0.2941]], "relaxed_in": "r²SCAN+rVV10", "starting_structure": "a measured one from the Crystallography Open Database"}, "ground_state": {"method": "r²SCAN+rVV10", "program": "dft", "energy_above_hull_meV_per_atom": 12, "magnetic_order": "none"}, "notes_on_the_results": {"notes": ["By Löwdin's projections, Al1's p orbital along the axis of Vzz holds 0.40 electrons, and the two across it 0.41 each on average; Al2's p orbital along the axis of Vzz holds 0.40 electrons, and the two across it 0.40 each on average. These counts move charge from anions to cations, so they compare only between sites with like neighbours, and to about 0.03 electron. In our tests an imbalance of under 0.2 electron followed the gradient poorly.", "Where the asymmetry is near 1, Vzz's sign and axis say little.", "The remaining notes are on the crystal's structure and ground state.", "The crystal lies 12 meV per atom above another structure of this formula, one from the Materials Project in space group P2_12_12_1."]}, "run_times": {"this_property": ["r²SCAN+rVV10 single point with electric field gradients (56 atoms, 90 k-points): 15 s on 16 vCPUs (AMD EPYC).", "r²SCAN+rVV10 single point (56 atoms, 90 k-points): 18 s on 16 vCPUs (AMD EPYC).", "Together these used 8.8 vCPU-minutes."]}}